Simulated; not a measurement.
{"formula": "CrP3O9", "space_group": "Cc", "property": "magnetic ground state among collinear orders", "method": {"name": "r²SCAN+U (U = 1 eV on Cr)", "program": "dft", "known_error": "On oxides and halides with a U in our tests, it told rightly whether a magnet has a net moment or is an antiferromagnet in 158 of 184, missed measured ordered moments by 0.3 μB on average, and gave an order to 10 of 11 that really have none. Its competing phases and elements may have used one too. Put on one zero, their energies agreed within 0.13 meV per atom in nine of ten, but about one magnetic run in fifty ended in another state."}, "notes": ["The moments are spins alone, and a site's is that within a sphere whose radius is about 0.4 of its atom's shortest bond.", "In our tests on oxides, the gap in r²SCAN with a U missed measured ones by 0.5 eV on average, and was about as often too wide as too narrow."], "caution": "Some of these results are doubtful; see the notes after them.", "values": {"magnetic_order": "ferromagnetic", "kind_of_order_is_decided_in_this_method": false, "net_moment_μB_per_formula_unit": 3.0, "magnetisation_T": 0.22, "site_moments_μB": {"Cr": 2.43}, "list_of_orders": [{"order": "spins opposed in all of the Cr–Cr pairs at 5.31 Å, none at 5.60 Å and all at 7.28 Å", "energy_meV_per_magnetic_atom": -0.6}, {"order": "spins opposed in all of the Cr–Cr pairs at 5.31 Å, half at 5.60 Å and half at 7.28 Å", "energy_meV_per_magnetic_atom": 0.0}, {"order": "parallel spins", "energy_meV_per_magnetic_atom": 0}, {"order": "spins opposed in half of the Cr–Cr pairs at 5.31 Å, all at 5.60 Å and half at 7.28 Å", "energy_meV_per_magnetic_atom": 0.2}]}, "structure": {"cell": {"a": 13.064, "b": 6.427, "c": 9.369, "beta": 126.55}, "sites": [["Cr", "4a", 0, 0.239, 0], ["P", "4a", 0.1358, 0.102, 0.8216], ["P", "4a", 0.2429, 0.4499, 0.7365], ["P", "4a", 0.362, 0.0861, 0.6758], ["O", "4a", 0.0269, 0.1155, 0.8329], ["O", "4a", 0.1181, 0.0358, 0.181], ["O", "4a", 0.1518, 0.4074, 0.0893], ["O", "4a", 0.1664, 0.3284, 0.7918], ["O", "4a", 0.265, 0.05, 0.007], ["O", "4a", 0.2779, 0.2827, 0.647], ["O", "4a", 0.3577, 0.4608, 0.4023], ["O", "4a", 0.3962, 0.029, 0.3368], ["O", "4a", 0.4682, 0.1509, 0.6683]], "relaxed_in": "r²SCAN+U (U = 1 eV on Cr)", "starting_structure": "a calculated one from the Materials Project"}, "ground_state": {"method": "r²SCAN+U", "program": "dft", "energy_above_hull_meV_per_atom": 9}, "notes_on_the_results": {"notes": ["By their coarse meshes of k-points, the list's energies can be several meV off.", "The lowest orders that were compared lie within 1 meV per magnetic atom of each other, so in this method the crystal would order only below about 10 K, if at all, unless other pairs of spins couple more strongly.", "The crystal lies 9 meV per atom above another structure of this formula, a measured one (COD 2106239) in space group P2_1/c.", "The magnetic order is undecided, since the lowest states are too close to rank with confidence. One of them has opposed spins and no net moment, and the values are for another.", "No state is clearly lower than this one, of those found from 11 collinear starts. The list's distances and energies, per Cr, are from rougher runs with fewer k-points, on the structure relaxed from parallel spins. With the full k-points, and relaxed only where that promised a gain, the best other state lies 0.6 meV per Cr lower. That is so slight that parallel spins are shown by convention. The gap depends on the order: in r²SCAN+U and on the same k-points, another state, with opposed spins and no net moment, has a gap that is 0.20 eV wider. In the rougher runs, an opposed order at +0.6 meV per Cr has a gap in r²SCAN+U that is 0.25 eV wider than parallel spins'. The list leaves out further states, from +0.3 up."]}}